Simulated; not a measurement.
{"material": "amorphous Si₈₇B₁₃ oxynitride with 57% N", "nominal_atomic_percent": {"B": 5.19, "N": 34.25, "O": 25.84, "Si": 34.72}, "how_its_cells_were_made": "The learned potential PET-MAD-S 1.6 cooled 6 melts of about 100 atoms (starting temperature 3700 to 4500 K) at 100 to 120 K/ps, with its pressure corrected to DFT's, to 45% of their starting temperature, and then to 300 K in a few ps. VASP, in r²SCAN+rVV10 without spin, then relaxed each glass's atoms and volume at 0 K. Springs kept the hot anions from pairing. So fast a quench leaves more disorder than a real glass has, and the composition may really crystallise or unmix.", "caution": "Some of these results are doubtful; see the notes after them.", "cells": 6, "density": {"method": "The volume that VASP's r²SCAN+rVV10 gave after the learned potential's quench.", "known_error": "It was 4% from the measured density (root mean square) in 45 oxide glasses and dense films.", "g_per_cm3": 2.68}, "thermal_conductivity": {"method": "Calculated by the harmonic theory of Allen and Feldman, in r²SCAN+rVV10 without spin, by our plane-wave PAW DFT code. That relaxed each cell's atoms again at its volume, to 0.003 eV/Å, and found its force constants by perturbation theory, at 500 eV and Γ. They were interpolated to 4×4×4 wavevectors, with the long-ranged forces of the Born charges. A mode's diffusivity sums its couplings to the others by the heat flux, and we gave that sum's delta function a Gaussian's standard deviation of 1.8 to 1.9 meV, which is four spacings of the lower half of the modes. The modes have Bose–Einstein statistics, and the structure is frozen at every temperature. Anharmonicity, the long free paths of sound waves, any electrons' heat and a film's interfaces are left out.", "known_error": "It usually reads low, and it failed its check on films. For about 55 bulk oxide glasses at room temperature, it gave a median 0.8 of the measured value, and 0.65 to 1.1 for eight in ten. About a quarter of those were measured as diffusivities, which we multiplied by our own heat capacities. For 19 oxide and nitride films the median was 0.8 too, but that range was 0.5 to 1.6, and it predicted the changes between one laboratory's films no better than assuming none. In–Zn and In–Ga–Zn oxides read 0.45 to 0.75, and no oxide of Hf or Zr could be checked. Other temperatures are nearly unchecked, and the cold values can be much lower still, as Si₃N₄'s was at 100 K.", "numerical_tests": "In tests on three to fourteen oxide cells each, other k-points, a higher cutoff or HSE06 moved the value at 300 K by under 2%. Twice the atoms moved Al₂O₃'s by 2%, and SiO₂'s by −1 ± 8%. VASP's force constants, with our own sum, agreed within 3% in two cells.", "cautions": ["Some of these results are doubtful; see the notes after them."], "at_300_k_w_per_m_k": 1.1, "its_standard_error_over_the_cells": 0.04, "by_cell_at_300_k_w_per_m_k": {"1": 1.21, "2": 1.21, "3": 0.961, "4": 1.0, "5": 1.11, "6": 1.11}, "thermal_diffusivity_at_300_k_mm2_per_s": 0.573, "by_temperature_w_per_m_k": {"100 K": 0.425, "150 K": 0.665, "200 K": 0.851, "250 K": 0.993, "300 K": 1.1, "400 K": 1.25, "500 K": 1.35, "600 K": 1.41}, "notes_on_the_results": {"cautions": ["In cells 1, 2 and 6, halving or doubling the Gaussian changes the value at 100 K by 11 to 13%."]}}, "minimum_thermal_conductivity": {"method": "Cahill and Pohl's formula, for comparison, with the speeds of sound from Voigt's averages of VASP's r²SCAN+rVV10 elastic constants. For those a learned potential proposed how the ions follow a strain.", "known_error": "For about 75 oxides and nitrides, the value at 300 K was a median 1.0 times the measured one, and 0.7 to 1.6 for eight in ten. Such cells' Young's moduli average about a fifth under the measured ones, so the speeds are probably a tenth low.", "longitudinal_and_transverse_speeds_km_per_s": [8.41, 4.91], "at_300_k_w_per_m_k": 1.4, "at_high_temperature_w_per_m_k": 1.9}, "thermodynamics": {"method": "Our harmonic sums over the same r²SCAN+rVV10 modes of our DFT code, at constant volume.", "known_error": "They weren't checked against measurements. They leave out anharmonicity, expansion, the glass transition and the configurational entropy.", "heat_capacity_j_per_g_k": {"100 K": 0.193, "150 K": 0.346, "200 K": 0.486, "250 K": 0.609, "300 K": 0.715, "400 K": 0.877, "500 K": 0.987, "600 K": 1.06}, "vibrational_entropy_at_300_k_j_per_k_and_mole_of_atoms": 10.9, "zero_point_energy_mev_per_atom": 112.0}, "vibrations": {"method": "Our sums over the same harmonic r²SCAN+rVV10 modes and Allen–Feldman diffusivities of our DFT code, with the cells pooled. A participation ratio is 1 where all atoms share a mode's energy equally.", "known_error": "They weren't checked against measurements. In four cells of various glasses, VASP's wavenumbers agreed within about 5 cm⁻¹ (root mean square). So small a cell describes the lowest band poorly, and overstates a localised mode's participation ratio.", "columns": ["per cent of the modes", "their mean diffusivity in mm²/s", "per cent of the conductivity at 300 K", "their mean participation ratio at Γ", "per cent of the infrared intensity at Γ, by the Born charges of every cell"], "by_wavenumber_per_cm": {"0 to 100": [1.9, 1.566, 9.0, 0.3, 0.0], "100 to 200": [8.6, 0.824, 21.4, 0.45, 0.4], "200 to 300": [11.2, 0.685, 21.7, 0.46, 1.0], "300 to 400": [12.6, 0.602, 19.1, 0.48, 2.7], "400 to 500": [11.5, 0.489, 12.4, 0.47, 6.0], "500 to 600": [7.6, 0.401, 5.6, 0.42, 4.9], "600 to 700": [7.8, 0.339, 3.9, 0.35, 5.1], "700 to 800": [8.4, 0.273, 2.8, 0.33, 10.3], "800 to 900": [8.0, 0.23, 1.7, 0.27, 19.2], "900 to 1000": [7.3, 0.207, 1.1, 0.2, 19.2], "1000 to 1100": [7.1, 0.248, 0.9, 0.2, 14.8], "1100 to 1200": [4.4, 0.236, 0.4, 0.14, 6.1], "1200 to 1300": [1.8, 0.123, 0.1, 0.05, 3.6], "1300 to 1400": [1.1, 0.106, 0.0, 0.04, 3.6], "1400 to 1500": [0.5, 0.081, 0.0, 0.03, 1.5], "1500 to 1600": [0.1, 0.019, 0.0, 0.02, 0.2], "1800 to 1900": [0.1, 0.021, 0.0, 0.02, 0.3], "1900 to 2000": [0.1, 0.03, 0.0, 0.02, 0.3], "2000 to 2100": [0.1, 0.116, 0.0, 0.02, 0.6]}}, "dielectric_response": {"method": "Perturbation theory in r²SCAN+rVV10 by our DFT code, on a shifted 2×2×2 mesh, with the ions' part from the harmonic modes at Γ. One soft mode can dominate that part in a cell, so these are medians over every cell.", "known_error": "These weren't themselves checked against measurements. In 356 oxide cells both constants were a median 2% above those of a method in VASP, whose static constant erred by about 25% against measured oxides. That one was 1.6 to 1.8 times too high for five of nine films with much La or Zr, and only 0.4 to 0.6 of the four highest measured constants, those of Nb₂O₅, SrTa₂O₆, LaLuO₃ and a bismuth borate.", "electronic_dielectric_constant": 3.18, "static_dielectric_constant": 6.18, "mean_born_charges_e": {"B": 2.15, "N": -2.19, "O": -1.85, "Si": 3.21}}, "notes_on_the_results": {"caution": ["In these cells, as last relaxed in r²SCAN+rVV10 by our DFT code, boron has only two neighbours within 2 Å at 3 of 31 sites. The learned potential's fast quench often leaves such atoms, which a real glass needn't have. In r²SCAN+rVV10, cells with them typically have a harmonic mode at 1,800 to 2,100 cm⁻¹, which cells without them lack."]}, "run_times": ["r²SCAN+rVV10 relaxation, perturbation theory with a field and Allen–Feldman sums in our DFT code, 6 runs (95 to 103 atoms): 281 to 462 s each on 16 vCPUs (AMD EPYC)."]}